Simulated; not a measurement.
{"material": "A free film of rock salt (Fm-3m) GaN with (110) faces, 3 layers of cations thick, at its crystal's own lattice, bare", "series": ["A free film of rock salt (Fm-3m) GaN with (110) faces, at its crystal's own lattice, bare. What changes is the thickness.", "A free film of a compound in the phase rock salt (Fm-3m) with (110) faces, 3 layers of cations thick, at its crystal's own lattice, bare. What changes is the compound."], "method": "Plane-wave PAW DFT in VASP 6.6.1, with static nuclei and a 600 eV cutoff, on a neutral periodic film of Ga3N3 with 14 Å of vacuum and a dipole correction. It was cut from the crystal's r²SCAN+rVV10 structure (indexed on a cell of 4.218, 4.218 and 4.218 Å at 90.0°, 90.0° and 90.0°), with a face of 2.982 × 4.218 Å at 90.0°. Energies are on a 5×3 k-mesh that is shifted off Γ. There is no vibrational energy, substrate or electrode. The learned potential PET-MAD, with an electrostatic term of ours, relaxed 124 arrangements of a face on 1 cut between the layers of cations, with the inside held, and then 10 whole films. It also relaxed 4 starts made from the forms that like films take at another thickness or strain, in a smaller cell or in a like compound. With steps from PET-MAD, r²SCAN+rVV10 relaxed 3 structures, and this is the lowest that keeps the phase. The others ended -0.63 and -2.04 eV from it. No larger cell was searched, and no other phase unless this film or a like one fell into it. Every atom was free, with no symmetry. The other functionals' values are single points on that structure and on its crystal's. By our own marks, a film keeps its phase if at most a twentieth of its middle layers' bonds break, as few are new, and as vectors they lie within 0.35 Å of the crystal's on average. A bond that moves by over 1.2 Å counts as broken.", "known_errors": ["r²SCAN+rVV10's bare surface energies, as means over Wulff shapes, against 17 measured on oxides, nearly all by calorimetry on powders: 28% off on average (our mark is 25%), and 7 are too large in size; the changes between them are 79% off (mark 50%), and 37 of 49 go the right way. This missed our marks. The measurements disagree too: monoclinic ZrO2 has 3.45 J/m² by its heat of solution (Radha et al., 2009), and 1.93 by that of adsorbing water (Drazin and Castro, 2015).", "r²SCAN+rVV10's shifts of the outer atoms, against 18 from diffraction on TiO2, Al2O3, MgO and ZnO: 64% off on average (our mark is 40%), and 12 are too large in size; 16 of 18 have the right sign. This missed our marks.", "The crystals' ionisation energies in HSE06, one-shot or self-consistent, against 9 from photoemission on oxides and GaN: 7% off on average (our mark is 10%), and 3 are too large in size; the changes between them are 71% off (mark 50%), and 24 of 27 go the right way. This missed our marks.", "A search with twice the effort, from another seed, found a lower form, by over 0.02 J/m², in 0 of 40 bare films that keep their phase. The largest gain was 0.00 J/m², or 0% of their mean surface energy.", "The records give the forms so found, but a film with no such start may have missed as much.", "In PBEsol, Quantum ESPRESSO's energies for each area differ from VASP's by 1.1% on average, in 82 of our bare films.", "On average over the 22 of our bare GaN films that had both, one-shot HSE06 differs from self-consistent HSE06 by 0.2% in the energy for each area, +0.15 eV (+2.4%) in the ionisation energy and -0.00 eV (-0.1%) in the gap."], "doubts": ["Some of these results are doubtful; see the notes after them."], "thickness_at_the_crystal's_density_nm": 0.45, "r²SCAN+rVV10_phase": "Of the 6 bonds that its middle has as cut, it has broken 0, and it has made 0 new. As vectors they lie 0.03 Å from the crystal's. The coordination there is 6.0. So it keeps its phase. It is only metastable, as another film that was found lies 2.04 eV a cell (679 meV per cation) lower in r²SCAN+rVV10, at the same lattice. Of the 6 bonds that that one's middle has as cut, it has broken 6, and it has made 1 new. As vectors they lie 1.85 Å from the crystal's. The coordination there is 3.9. So it has left its phase, as it was cut.", "energies": {"about": "The film's energy over that of its crystal, for the area of its two faces, so it's their mean.", "surface_energy_J_per_m2": {"r²SCAN+rVV10": 2.646, "r²SCAN": 2.365, "PBEsol": 2.223, "LDA": 2.431, "spread_as_percent_of_the_main_value": 16}, "the_compound's_usual_phase": "wurtzite (P6₃mc)", "the_film's_energy_over_that_phase's_crystal_meV_per_cation": {"r²SCAN+rVV10": 2253.0, "r²SCAN": 2167.3, "PBEsol": 2036.7, "LDA": 2144.9}, "its_own_crystal's_part_of_that_meV_per_cation": {"r²SCAN+rVV10": 867.8, "r²SCAN": 929.5, "PBEsol": 873.2, "LDA": 872.5}}, "r²SCAN+rVV10_stress": {"about": "The film's stress beyond its crystal's, as the mean of its two faces. It's positive where a face would shrink, and x is along the cell's first axis.", "surface_stress_N_per_m": {"xx": -2.04, "yy": 7.18, "xy": 0.06}}, "levels_eV": {"the_top's_vacuum_over_the_bottom's": {"r²SCAN+rVV10": 0.0, "r²SCAN": 0.0, "PBEsol": 0.0, "LDA": 0.0}, "a_triplet's_energy_over_this_state_in_r²SCAN+rVV10": "about 0.9. "}, "r²SCAN+rVV10_structure": {"about": "Coordinations are Hoppe's effective ones, with their weighted bond lengths. An anion's charge is Bader's, with its hydrogens'. A face's anions are those down to 1.2 Å under its outer layer of cations.", "space_group_within_0.05_A": "Pmmm", "its_cut_leaves_two_like_faces": true, "the_crystal": {"coordination": 6.0, "bond_A": 2.109, "bader_charge_e": 1.74, "anions": ["1 N on 6 cations at 2.11 Å, -1.74 e"]}, "layers_of_cations_from_the_top": {"coordination": [4.0, 6.0, 4.0], "bond_A": [2.093, 2.07, 2.093], "bader_charge_e": [1.37, 1.69, 1.37]}, "spacings_between_them_A": [1.447, 1.447], "their_changes_from_the_crystal's_percent": [-2.9, -3.0], "each_face's_anions_and_any_foreign_ones_inside": {"top": ["1 N on 4 cations at 2.08 Å, -1.37 e"], "bottom": ["1 N on 4 cations at 2.08 Å, -1.37 e"]}, "cell_A": [[2.982, 0.0, 0.0], [0.0, 4.218, 0.0], [0.0, 0.0, 16.9]], "fractional_positions": {"Ga": "0.4986 0.5027 0.5856; 0.9990 0.0027 0.5000; 0.4986 0.5026 0.4144", "N": "0.4988 0.0029 0.5836; 0.9987 0.5029 0.5000; 0.4991 0.0029 0.4164"}}, "notes_on_the_results": {"doubts": ["The gap of the film is closed in r²SCAN+rVV10, so electrons may have moved between its faces or into empty states. Its k-mesh is then too coarse, so its energies and the vacuum's step are unsure, and no band edge is given.", "Any faces with which it leaves its phase are passed over, so its faces needn't be those that it has at other thicknesses.", "No barrier towards the lower film was calculated, so this one may only rest on a shoulder on the way there."]}, "run_times": ["a crystal's r²SCAN+rVV10 relaxation in VASP, with steps from PET-MAD, 4 runs (2 to 4 atoms): 209 to 715 s each on 8 vCPUs (AMD EPYC).", "a search of the faces with the learned potential PET-MAD, 2 runs (6 atoms): 36 to 62 s each on 16 vCPUs (AMD EPYC).", "a film's r²SCAN+rVV10 relaxation in VASP, with steps from PET-MAD, 3 runs (6 atoms): 179 to 402 s each on 8 vCPUs (AMD EPYC, Intel Xeon).", "relaxations with the learned potential PET-MAD, 2 runs (6 atoms): 29 to 32 s each on 8 vCPUs (AMD EPYC, Intel Xeon).", "a film's single points in VASP, in r²SCAN+rVV10, r²SCAN, PBEsol and the LDA, with Bader's charges by critic2 (6 atoms): 863 s on 8 vCPUs (AMD EPYC).", "a film's r²SCAN+rVV10 single point in VASP, as a triplet (6 atoms): 189 s on 8 vCPUs (AMD EPYC).", "a crystal's single points in VASP, in r²SCAN+rVV10, r²SCAN, PBEsol and the LDA, with Bader's charges by critic2, 3 runs (2 to 4 atoms): 116 to 286 s each on 8 vCPUs (AMD EPYC).", "a crystal's r²SCAN+rVV10 relaxation in VASP, with steps from PET-MAD (8 atoms): 533 s on 16 vCPUs (AMD EPYC).", "a crystal's one-shot HSE06 single point in VASP, after one in r²SCAN+rVV10, 3 runs (2 to 4 atoms): 186 to 320 s each on 8 vCPUs (AMD EPYC, Intel Xeon)."]}